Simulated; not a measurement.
{"property": "formation energy and charge levels of a defect in a 2D semiconductor or insulator", "host": "monolayer h-BN (honeycomb)", "formula": "BN", "defect": "O on a site of B beside O on a site of N", "symbol": "O_B–O_N", "series": ["Atoms on a site of B, beside O on a site of N, in monolayer h-BN, with what is put in changing", "Monolayers with O on the site of a cation beside O on the site of an anion, with the host changing"], "method": "Plane-wave PAW DFT in our DFT code, on a free-standing monolayer that repeats only in its plane, with no symmetry and no vibrations. r²SCAN+rVV10 made 76 rough relaxations in a cell of 50 sites at one k-point, from different sites, remade bonds, random moves and net spins, and from the lowest neutral shapes among 120 relaxations in the learned potential PET-MAD and in another. r²SCAN+rVV10 relaxed the lowest few at each charge in the main cell of 162 sites at Γ, and HSE06, which has no dispersion here, relaxed the lowest few of those, and each charge's shape at the next. r²SCAN+rVV10 also tried HSE06's lowest. rev-vdW-DF2 relaxed only r²SCAN+rVV10's lowest, or failing that HSE06's. Each of these three functionals has its own lattice, which is held. Forces were brought under 0.025 eV/Å. The charges from −2 to +2 were tried. The screened hybrid is a single point on HSE06's structure. It is r²SCAN with a share of exact exchange that follows the sheet's calculated screening, from 18% at short range to 100% at long range. Spin–orbit coupling is only in the values that name it, which are single points with any moment along the normal. Each listed charge's lowest state in the main cell was tested by our DFT code's search for lower electronic states. A charged cell is corrected to a lone defect by our own form of the dielectric-slab correction (after Komsa and others, Phys. Rev. X 4, 031044), with r²SCAN+rVV10's static polarisabilities and the far atoms' potentials.", "lab_check_and_known_error": "This kind missed its lab check for levels, sites and ionisation energies, and passed it for the type of doping. The levels were measured by tunnelling in Mo and W dichalcogenides on substrates, while these sheets are free, and are themselves uncertain by 0.1 to 0.35 eV. With spin–orbit shifts added, HSE06's one-electron levels missed 21 measured depths by 0.30 eV on average (14% of the gap, against a mark of 10%), mostly by being shallower, and ordered 87% of clearly different pairs rightly. Its charge transition levels missed 12 by 0.29 eV (15%), the screened hybrid's by 0.27 (14%), and both ordered only 55% rightly. HSE06 had the measured type of doping in 24 of 26 cases, and the site, shape or spin in 10 of 14, some of them measured on thicker crystals, and two hosts' ionisation energies missed by 3% on average. Before doubtful measurements were set aside those were 25 of 29, 10 of 15 and, for three hosts, 6%. No formation energy was checked against a measurement. In r²SCAN+rVV10, and mostly in Mo and W dichalcogenides, a cell about twice as large moved formation energies and levels by 0.02 eV on average (under 1% of the mean energy or gap), though a shallow carrier's can move by 0.2. In that functional VASP repeated 49 formation energies to 0.02 eV on average (0.7% of their mean size), and 99 levels to under 0.01 eV (0.3% of the gap). In 59 cases from across this kind, a search with three times the starts found an HSE06 state that was over 0.1 eV lower (4% of a typical gap) at 10 of 195 charges, by up to 0.85 eV, though at none in a Mo or W dichalcogenide.", "definitions": "A defect counts as named while its guests stay near their sites and no other atom leaves its own by most of a bond. Other defects of the same atoms, such as swaps, weren't searched in full. Charge transition levels are thermodynamic, between the lowest shapes and spins found at each charge, and include the weakly screened energy of charging a sheet in vacuum. Of the band gaps, only the screened hybrid's and G₀W₀'s have that energy too, so a level just beyond another method's edge (a negative depth) can be inside a free sheet's gap. The screened hybrid's depths can be a few tenths of an eV too large, as its gap is mostly wider than G₀W₀'s and lacks spin–orbit coupling. A substrate or a dielectric would narrow the gap, and make donors and acceptors shallower. A carrier spreads over the cell if its mean weight on the outer half of the atoms is over 60% of that on all. A charge that is only such a carrier isn't counted, and a method that doesn't hold a charge has no value for its levels. A defect that is positive at mid-gap acts as a donor, and one that is negative as an acceptor, while a neutral one may still be a deep trap. There two charges are given where a level lies within 0.1 eV, and a neutral defect's spread carrier counts as given up. The screening length is 2π times the in-plane polarisability. One-electron levels are Kohn–Sham eigenvalues above that method's valence band, aligned by the far atoms with no charge correction. They're among the ten bands on either side of the last filled one, less those that spread over the cell. Without spin or spin–orbit coupling each holds two electrons. HSE06's solid reservoirs have r²SCAN+rVV10's cells, which are scaled to its own minimum unless they hold layers, chains or molecules. In a limit that is rich in one of the host's elements, the monolayer sets the other's, and no further compound is considered. A method in which the monolayer is unstable against its elements has no such limits. Heights count from the bent sheet, and nearest atoms are in Å from the defect's middle, with z along the normal. Moments are Hirshfeld's. A small v is a vacancy.", "notes": ["The bottom of this sheet's conduction band is a weakly bound state near the vacuum level, so depths from it are less sure.", "In HSE06 and r²SCAN+rVV10 neutral O_B–O_N is metastable, since the same atoms are lower as another defect, which is described at the end. No barrier between them was calculated, and no other neutral value is of that form.", "O_B–O_N(-1) is counted, in r²SCAN+rVV10 and the runs that start from it, with another shape. There: One O lies 1.21 Å along the normal and 0.44 Å sideways from a site of B, with 1 N at 1.34 Å. From it, that site's other neighbours are 1 N at 2.26 Å. One O lies 0.38 Å along the normal and 0.15 Å sideways from a site of N, with 2 B at 1.36 and 1.38 Å. The two sites are 1.44 Å apart. The sheet bends by 0.5 Å across the cell. The O and the other O are 2.62 Å apart.", "O_B–O_N(-1) bends or strains the whole cell, so its energy depends on the cell's size.", "At the charge +2, HSE06 didn't hold a further hole at the defect.", "In HSE06 the level to the charge -2 lies well inside the conduction band, and isn't listed."], "host_values": {"lattice_constants_Å": {"HSE06": [2.495], "r²SCAN+rVV10": [2.499], "rev-vdW-DF2": [2.509]}, "bonds_in_HSE06_Å": {"B–N": [1.44]}, "band_gap_eV": {"HSE06": 5.67, "screened hybrid": 7.72, "r²SCAN+rVV10": 5.21, "rev-vdW-DF2": 4.36, "r²SCAN+rVV10 with spin–orbit coupling": 5.21, "G₀W₀ from r²SCAN, on HSE06's structure": 7.34}, "valence_band_from_the_vacuum_eV": {"HSE06": -6.57, "screened hybrid": -7.85, "r²SCAN+rVV10": -6.04, "rev-vdW-DF2": -5.97, "r²SCAN+rVV10 with spin–orbit coupling": -6.04}, "static_screening_length_in_r²SCAN+rVV10_Å": 8.6, "formation_energy_eV_per_formula_unit": {"HSE06": -2.67, "r²SCAN+rVV10": -2.69, "rev-vdW-DF2": -2.55}}, "formation_energy_when_neutral_eV": {"caution": "Some of these results are doubtful; see the notes after them.", "from O₂ gas, α-B and N₂ gas": {"HSE06": 3.41, "r²SCAN+rVV10": 3.27, "rev-vdW-DF2": 2.95}, "on the two limits": "They are lower bounds, since a guest's own compounds with the host's elements may form first, which can raise them by several eV.", "B-rich, with O from O₂ gas": {"HSE06": 0.74, "r²SCAN+rVV10": 0.58, "rev-vdW-DF2": 0.4}, "N-rich, with O from O₂ gas": {"HSE06": 0.74, "r²SCAN+rVV10": 0.58, "rev-vdW-DF2": 0.4}, "notes_on_the_results": {"caution": ["At the charge 0 the same atoms were 0.7 eV lower as another defect, in HSE06, which isn't counted. The defect bends or strains the whole cell, so its energies depend on the cell's size, and a substrate would change them."]}}, "energy_to_part_it_into_its_two_neutral_defects_eV": {"HSE06": 6.16, "r²SCAN+rVV10": 5.86, "rev-vdW-DF2": 5.83}, "charge_with_the_Fermi_level_at_mid_gap": {"HSE06": "0", "screened hybrid": "0", "r²SCAN+rVV10": "0", "rev-vdW-DF2": "0"}, "charges_stable_within_the_gap": {"HSE06": [0, -1], "screened hybrid": [1, 0, -1]}, "charge_transition_levels": [{"transition": "(+1/0)", "caution": "Some of these results are doubtful; see the notes after them.", "from_the_vacuum_eV": {"HSE06": -6.66, "screened hybrid": -6.78, "r²SCAN+rVV10": -6.45, "rev-vdW-DF2": -6.45, "r²SCAN+rVV10 with spin–orbit coupling": -6.45}, "above_the_valence_band_eV": {"HSE06": -0.1, "screened hybrid": 1.06, "r²SCAN+rVV10": -0.41, "rev-vdW-DF2": -0.48, "r²SCAN+rVV10 with spin–orbit coupling": -0.41}, "below_the_conduction_band_eV": {"HSE06": 5.76, "screened hybrid": 6.66, "r²SCAN+rVV10": 5.62, "rev-vdW-DF2": 4.84, "r²SCAN+rVV10 with spin–orbit coupling": 5.62}, "notes_on_the_results": {"caution": ["At the charge 0 the same atoms were 0.7 eV lower as another defect, in HSE06, which isn't counted."]}}, {"transition": "(0/-1)", "caution": "Some of these results are doubtful; see the notes after them.", "from_the_vacuum_eV": {"HSE06": -1.74, "screened hybrid": -1.88, "r²SCAN+rVV10": -1.94, "rev-vdW-DF2": -2.14, "r²SCAN+rVV10 with spin–orbit coupling": -1.94}, "above_the_valence_band_eV": {"HSE06": 4.83, "screened hybrid": 5.96, "r²SCAN+rVV10": 4.1, "rev-vdW-DF2": 3.83, "r²SCAN+rVV10 with spin–orbit coupling": 4.1}, "below_the_conduction_band_eV": {"HSE06": 0.84, "screened hybrid": 1.76, "r²SCAN+rVV10": 1.1, "rev-vdW-DF2": 0.53, "r²SCAN+rVV10 with spin–orbit coupling": 1.1}, "notes_on_the_results": {"caution": ["At the charge -1, r²SCAN+rVV10 has another shape or spin than HSE06, and rev-vdW-DF2 starts from that. At the charge 0 the same atoms were 0.7 eV lower as another defect, in HSE06, which isn't counted."]}}], "agreement_of_the_methods": "HSE06, r²SCAN+rVV10 and rev-vdW-DF2 agree on the sign of the formation energy from the elements, and span 0.46 eV, or 13% of the largest. HSE06, screened hybrid, r²SCAN+rVV10 and rev-vdW-DF2 agree on its charge at mid-gap. From the vacuum, the 4 functionals' (+1/0) levels span 0.33 eV, or 6% of HSE06's gap. From the vacuum, the 4 functionals' (0/-1) levels span 0.40 eV, or 7% of HSE06's gap.", "states": [{"charge": 1, "method": "HSE06", "net_spin_μB": 1, "structure": "One O lies 0.48 Å along the normal and 0.20 Å sideways from a site of B, with 2 N at 1.36 Å. One O lies 0.54 Å along the normal and 0.22 Å sideways from a site of N, with 2 B at 1.38 Å. The two sites are 1.44 Å apart. The sheet bends by 0.5 Å across the cell. The O and the other O are 2.30 Å apart.", "largest_moments_μB": ["O 0.34", "N 0.21", "N 0.21", "N 0.05"], "Bader_charges_e": ["O -0.28", "O -1.61"], "one_electron_levels_in_the_gap_eV": {"HSE06": ["5.37: up, empty, 49% on B, 38% on N, 13% on O", "5.45: up, empty, 75% on B, 24% on N", "5.56: up, empty, 73% on B, 25% on N", "5.66: up, empty, 51% on B, 42% on N, 7% on O", "0.80: down, empty, 54% on N, 31% on O, 14% on B", "5.47 (×2): down, empty, 64% on B, 30% on N, 6% on O", "5.62: down, empty, 72% on B, 26% on N"], "r²SCAN+rVV10 with spin–orbit coupling": ["0.07: empty", "4.38: empty", "4.59: empty", "4.86 (×2): empty", "4.95: empty", "4.98: empty", "5.09: empty", "5.16 (×3): empty"]}, "charge_correction_eV": 0.87, "nearest_atoms": ["O 0.00 -0.93 0.59", "O 0.00 0.93 -0.76", "N 1.18 -1.53 0.29", "N -1.18 -1.53 0.29", "B -1.20 1.52 -0.43", "B 1.20 1.52 -0.43", "N -1.24 2.93 -0.34", "N 1.24 2.93 -0.34", "N -2.40 0.72 -0.16", "N 2.40 0.72 -0.16", "B -2.42 -0.69 0.07", "B 1.23 -2.99 0.24", "B 2.42 -0.69 0.07", "B -1.23 -2.99 0.24", "B 0.00 3.66 -0.33", "N 0.00 -3.68 0.29"]}, {"charge": 0, "method": "HSE06", "net_spin_μB": 0, "structure": "One O lies 0.74 Å along the normal and 0.26 Å sideways from a site of B, with 2 N at 1.43 Å. One O lies 0.48 Å along the normal and 0.18 Å sideways from a site of N, with 2 B at 1.37 Å. The two sites are 1.44 Å apart. The sheet bends by 0.6 Å across the cell. The O and the other O are 2.44 Å apart.", "Bader_charges_e": ["O -0.38", "O -1.62"], "one_electron_levels_in_the_gap_eV": {"HSE06": ["0.39: filled, 60% on N, 28% on O, 13% on B"], "r²SCAN+rVV10 with spin–orbit coupling": ["0.52 (×2): filled", "5.20 (×2): empty"]}, "nearest_atoms": ["O 0.00 -0.72 0.92", "O 0.00 1.17 -0.63", "B 1.20 1.77 -0.35", "B -1.20 1.77 -0.35", "N 1.20 -1.24 0.35", "N -1.20 -1.24 0.35", "B 1.23 -2.67 0.36", "B -1.23 -2.67 0.36", "B -2.38 -0.44 0.08", "B 2.38 -0.44 0.08", "N -1.24 3.20 -0.27", "N 1.24 3.20 -0.27", "N 2.40 0.99 -0.12", "N -2.40 0.99 -0.12", "N 0.00 -3.40 0.47", "B 0.00 3.92 -0.26"], "next_states_found": [{"higher_by_eV": {"HSE06": 1.33}, "net_spin_μB": 2, "structure": "One O lies 1.35 Å along the normal and 0.56 Å sideways from a site of B, with 1 N at 1.29 Å. From it, that site's other neighbours are 1 N at 2.73 Å. One O lies 0.20 Å along the normal and 0.11 Å sideways from a site of N, with 2 B at 1.37 Å. The two sites are 1.44 Å apart. The sheet bends by 0.5 Å across the cell. The O and the other O are 2.60 Å apart."}]}, {"charge": -1, "method": "HSE06", "net_spin_μB": 1, "structure": "One O lies 1.48 Å along the normal and 0.65 Å sideways from a site of B, with 1 N at 1.29 Å. From it, that site's other neighbours are 1 N at 2.83 Å. One O lies 0.11 Å along the normal and 0.13 Å sideways from a site of N, with 2 B at 1.35 and 1.37 Å. The two sites are 1.44 Å apart. The sheet bends by 0.5 Å across the cell. The O and the other O are 2.68 Å apart.", "largest_moments_μB": ["O 0.59", "N 0.23"], "Bader_charges_e": ["O -0.43", "O -1.61"], "one_electron_levels_in_the_gap_eV": {"HSE06": ["0.37: up, filled, 47% on N, 39% on O, 14% on B", "0.42: up, filled, 59% on N, 26% on O, 15% on B", "1.33: up, filled, 54% on N, 34% on O, 12% on B", "1.73: up, filled, 73% on N, 23% on B", "2.58: up, filled, 81% on N, 15% on B", "0.42: down, filled, 83% on N, 16% on B", "0.79: down, filled, 70% on O, 18% on N, 12% on B", "1.73: down, filled, 75% on N, 22% on B", "2.60: down, filled, 81% on N, 16% on B", "4.70: down, empty, 49% on O, 26% on B, 25% on N"], "r²SCAN+rVV10 with spin–orbit coupling": ["0.27 (×2): filled", "0.88: filled", "1.29: filled", "1.48: filled", "1.82 (×2): filled", "2.45: filled", "2.51: filled", "4.24: empty"]}, "charge_correction_eV": 0.95, "nearest_atoms": ["O 0.36 -0.74 1.75", "O -0.17 1.16 -0.06", "N 1.19 -1.23 0.89", "B 1.02 1.77 0.15", "B -1.41 1.75 -0.12", "N -1.44 -1.20 -0.39", "B 2.32 -0.41 0.45", "B 1.04 -2.62 0.43", "N 1.06 3.21 0.13", "N -1.43 3.20 -0.06", "B -2.60 -0.49 -0.26", "B -1.45 -2.52 -0.02", "N -2.64 1.02 -0.23", "N 2.27 1.03 0.31", "B -0.20 3.92 0.03", "N -0.19 -3.29 0.26"]}], "the_same_neutral_atoms_as_another_defect": {"lower_by_eV": {"HSE06": 0.71, "r²SCAN+rVV10": 0.84}, "method": "HSE06", "net_spin_μB": 0, "structure": "One N lies 1.42 Å along the normal and 0.71 Å sideways from a site of B, with 1 N at 1.28 Å. One O lies 0.17 Å along the normal and 0.11 Å sideways from a site of N, with 2 B at 1.37 Å. One O lies 0.17 Å along the normal and 0.11 Å sideways from a site of N, with 2 B at 1.37 Å. The sheet bends by 0.5 Å across the cell. The O and the other O are 2.70 Å apart."}, "run_times": ["r²SCAN+rVV10 single point in our DFT code (50 atoms): 9 s on 4 vCPUs (AMD EPYC).", "r²SCAN+rVV10 rough relaxations of the search, up to eight in turn, in our DFT code, 18 runs (50 atoms): 32 to 834 s each on 4 vCPUs (AMD EPYC 9755).", "relaxations with a learned potential, and not DFT (50 atoms): 8 s on one shared H100.", "relaxations with the learned potential PET-MAD, and not DFT (50 atoms): 120 s on 16 vCPUs (Intel Xeon).", "r²SCAN+rVV10 single point in our DFT code, 6 runs (162 atoms): 28 to 369 s each on 16 vCPUs (AMD EPYC, AMD EPYC 9755, Intel Xeon 6975P-C, Intel Xeon Platinum 8259CL).", "r²SCAN+rVV10 relaxation in our DFT code, 9 runs (162 atoms): 157 to 1,045 s each on 16 vCPUs (AMD EPYC 9755, Intel Xeon 6975P-C, Intel Xeon Platinum 8488C).", "HSE06 single point in our DFT code (162 atoms): 16 s on one H200.", "HSE06 relaxation in our DFT code, 12 runs (162 atoms): 17 to 50 s each on one H100.", "r²SCAN+rVV10 search for a lower electronic state in our DFT code, 5 runs (162 atoms): 165 to 852 s each on 16 vCPUs (AMD EPYC 9755, Intel Xeon 6975P-C).", "HSE06 search for a lower electronic state in our DFT code, 6 runs (162 atoms): 28 to 162 s each on one H100.", "screened hybrid single point in our DFT code (162 atoms): 33 s on one H200.", "screened hybrid single point with a search for a lower electronic state in our DFT code, 4 runs (162 atoms): 44 to 86 s each on one H100.", "rev-vdW-DF2 single point in our DFT code (162 atoms): 27 s on 16 vCPUs (AMD EPYC).", "rev-vdW-DF2 relaxation with a search for a lower electronic state in our DFT code, 4 runs (162 atoms): 152 to 1,415 s each on 16 vCPUs (AMD EPYC 9755, Intel Xeon 6975P-C, Intel Xeon Platinum 8259CL).", "r²SCAN+rVV10 spin–orbit single point in our DFT code (162 atoms): 14 s on one H200.", "r²SCAN+rVV10 spin–orbit single point with a search for a lower electronic state in our DFT code, 4 runs (162 atoms): 11 to 33 s each on one H100."]}